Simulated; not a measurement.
{"formula": "FeGa2S4", "space_group": "P-3m1", "property": "magnetic ground state among collinear orders", "method": {"name": "r²SCAN+rVV10", "program": "dft", "known_error": "On insulators without a U in our tests, it told rightly whether a magnet has a net moment or is an antiferromagnet in 124 of 135, missed measured ordered moments by 0.4 μB on average, and gave an order to 9 of 22 that really have none."}, "notes": ["The moments are spins alone, and a site's is that within a sphere whose radius is about 0.4 of its atom's shortest bond.", "A label such as S1 counts that element's sites, in the structure's order.", "A real form can lie above another if it is made at high pressure or temperature. DFT can also misrank two forms, as r²SCAN puts rutile above anatase, and hcp Co above bcc.", "Without a U, the gap in r²SCAN+rVV10 of a compound with moments on an open d shell can be several times too narrow."], "caution": "Some of these results are doubtful; see the notes after them.", "values": {"magnetic_order": "antiferromagnetic", "kind_of_order_is_decided_in_this_method": true, "net_moment_μB_per_formula_unit": 0.0, "site_moments_μB": {"Fe": [3.43, -3.43], "S1": [0.11, -0.11, 0.04, -0.04]}, "list_of_orders": [{"order": "spins opposed in none of the Fe–Fe pairs at 3.64 Å and all at 12.19 Å", "energy_meV_per_magnetic_atom": -0.2}, {"order": "spins opposed in none of the Fe–Fe pairs at 3.64 Å and half at 12.19 Å", "energy_meV_per_magnetic_atom": -0.1}, {"order": "the ground state's order (spins opposed in 1/3 of the Fe–Fe pairs at 3.64 Å and none at 12.19 Å)", "energy_meV_per_magnetic_atom": 0.0}, {"order": "parallel spins", "energy_meV_per_magnetic_atom": 0}]}, "structure": {"cell": {"a": 3.638, "c": 12.182}, "sites": [["Fe", "1a", 0, 0, 0], ["Ga", "2d", "1/3", "2/3", 0.2864], ["S", "2d", "1/3", "2/3", 0.1059], ["S", "2d", "1/3", "2/3", 0.6305]], "relaxed_in": "r²SCAN+rVV10", "starting_structure": "a measured one from the Crystallography Open Database"}, "ground_state": {"method": "r²SCAN+rVV10", "program": "dft", "energy_above_hull_meV_per_atom": 27}, "notes_on_the_results": {"notes": ["By their coarse meshes of k-points, the list's energies can be several meV off.", "The crystal lies 27 meV per atom above another structure of this formula, one from our own calculations in space group P-42m.", "Spins are opposed in 1/3 of the Fe–Fe pairs at 3.64 Å. The spins form (100) layers 3.2 Å apart, two up and two down.", "This is the lowest state found from eight collinear starts. The list's distances and energies, per Fe, are from rougher runs with fewer k-points, on the structure relaxed from parallel spins. With the two compared states relaxed and with the full k-points, this state lies 10.5 meV per Fe below parallel spins. The order that is lowest in the list ends 10.3 meV per Fe above this one. The list leaves out further states, from +3.8 up.", "In its magnetic order, a distortion shifts atoms by up to 0.07 Å, which is averaged out in the structure that is given. Before that averaging, Fe has 6 S at 2.43 to 2.50 Å."]}}